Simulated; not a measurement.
{"formula": "YbIn2", "space_group": "P6_3/mmc", "property": "electric field gradients and quadrupole couplings", "method": {"name": "r²SCAN", "program": "dft", "known_error": "In our tests on 74 crystals, 83 quadrupole couplings of various elements lay typically 10% from the measured ones, and within 25% four times in five, though small ones can be far off."}, "notes": ["The gradients are for atoms at rest. Vzz is the tensor's principal value of largest size. A coupling is the size of eQVzz/h, for the isotope's tabulated quadrupole moment Q (Stone, IAEA, INDC(NDS)-0833, 2021).", "Spin–orbit coupling is left out, which can move the gradients at and beside Yb and In. In our tests it moved some heavy elements' by next to nothing, and Bi's in Bi₂Se₃ by over half.", "The remaining notes are on the crystal's structure and ground state.", "r²SCAN binds trivalent Yb too weakly, by about 0.6 eV for each Yb atom beyond its usual error, and divalent YbCl₂ by 0.4, in our tests against measurement. It also puts Yb's filled 4f levels too high, which narrows the gap of a compound of divalent Yb or closes it."], "caution": "The crystal's structure or ground state is in some doubt; see the notes after the results.", "structure": {"cell": {"a": 4.891, "c": 7.58}, "sites": [["Yb", "2b", 0, 0, 0.25], ["In", "4f", "1/3", "2/3", 0.046]], "relaxed_in": "r²SCAN", "starting_structure": "a calculated one from the Materials Project"}, "values": {"sites": {"Yb": {"Vzz_1e21_V_per_m2": null}, "In": {"Vzz_1e21_V_per_m2": 3.95, "asymmetry": 0.0, "Vzz_axis": "along c (towards a neighbouring In)", "isotope": "115In", "quadrupole_coupling_size_MHz": 73.8, "highest_NQR_line_MHz": 12.3}}}, "ground_state": {"method": "r²SCAN", "program": "dft", "energy_above_hull_meV_per_atom": 0, "magnetic_order": "none"}, "notes_on_the_results": {"notes": ["In 10²¹ V/m², Vzz comes out as −2.89 (asymmetry 0.00) at Yb. That isn't given as a value, since the f shell may be partly filled, and this calculation can't be relied on for which of its orbitals are filled.", "By Löwdin's projections, In's p orbital along the axis of Vzz holds 0.67 electrons, and the two across it 0.74 each on average. These counts move charge from anions to cations, so they compare only between sites with like neighbours, and to about 0.03 electron. In our tests an imbalance of under 0.2 electron followed the gradient poorly.", "The remaining notes are on the crystal's structure and ground state.", "Learned potentials relaxed some other structures of this formula and put them higher, and DFT didn't calculate them, so one may still be lower.", "Spin–orbit coupling takes the ground state's density of states at the Fermi level from 0.31 to 1.76 per eV per atom. So large a change may come from a sharp peak, and is then unreliable."]}, "run_times": {"this_property": ["r²SCAN single point with electric field gradients (6 atoms, 3,179 k-points): 12 s on 16 vCPUs (AMD EPYC).", "r²SCAN single point with electric field gradients (6 atoms, 1,521 k-points): 24 s on 4 vCPUs (AMD EPYC).", "r²SCAN single point (6 atoms, 700 k-points): 19 s on 4 vCPUs (AMD EPYC).", "Together these used 6.1 vCPU-minutes."]}}